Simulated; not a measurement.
{"subject": "Diffusion of Mo in place of Si, with one Si vacancy, along the (131) twin boundary of TiSi2 (C54)", "series": ["Vacancies, alone or with a guest, diffusing along the (131) twin boundary of TiSi2 (C54), in which the moving element changes", "Diffusion of Mo in place of Si, with one Si vacancy, along grain boundaries of TiSi2 (C54), in which the boundary changes"], "method": "Plane-wave PAW r²SCAN, at a cutoff of 450 eV, with no spin–orbit coupling, zero-point energy, tunnelling or entropy. The periodic cell has 144 sites and one defect, 8.3 Å from its images. Its size is fixed, as are the atoms at its second boundary, 13.7 Å away. The perfect crystal's cell has 96 sites, and meshes that are about as dense. A learned potential proposed the defect's forms and the hops between them, some of several atoms at once, within about 4.5 Å of the boundary. An optimiser of ours then relaxed on r²SCAN's forces the forms that might be lowest, and the forms and saddles of the lowest routes, aiming at 0.03 eV/Å, on 5 k-points and with a Gaussian smearing of 0.25 eV. Those runs had no spin. It passed by those of the host's hops that the potential, corrected by the case's DFT results, put about 0.3 eV or more under their route's top. For some lesser hop it found only a path that stays under the route's top, and no saddle. Hops in which atoms pass from site to site in a ring round the cell, or that take an antisite about half its width from the rest of the defect, were left out. Each relaxed hop was traced from end to end, in steps that move no atom by more than about 1 Å, so a short one may have no points but its ends and its top. No frequencies were calculated. Each energy is a single point on 27 k-points, with a search for lower electronic states, extrapolated from a smearing of 0.15 eV. There the program solves a few k-points and interpolates to the rest, and the search's trials take a coarser mesh. The other methods are such single points on r²SCAN's deciding structures, on 27 k-points, scaled to their own volume of TiSi2: PBEsol (330 eV, lengths × 0.996) and RPBE (330 eV, lengths × 1.0114). Lengths, charges and moments are r²SCAN's. A route is a chain of hops that carries Mo on without end, at least partly along the named direction, and its migration barrier is its highest point over that defect's lowest form. A guest and its vacancy or extra atom travel together, within about half the cell's width, so routes on which they part are left out. Of the host's atoms only Si was sent from site to site, so forms and routes with antisites weren't sought, though any that turned up count. They could raise or lower the barrier. Each migration barrier counts from the lowest state in its own cell, so where the boundary binds the mover it can have a higher one than the crystal and still carry more.", "known_errors": "In random cases without a gap, a second search, twice as hard and on another potential, changed the easiest direction's value by 0.03 eV on average (2% of the mean value), and by over 0.1 eV in 4 of 32, and the other direction's by 0.02 eV on average (1% of the mean value), and by over 0.1 eV in 3 of 32. In tests, mostly of metals' grain boundaries, a new search in a cell of about twice the area changed the easiest direction's value by 0.15 eV on average (8% of the mean value), and by over 0.1 eV in 7 of 12, and the other direction's by 0.13 eV on average (6% of the mean value), and by over 0.1 eV in 3 of 11. One ordered boundary or interface at 0 K isn't a real one, which is more disordered and has many routes. ", "lab_check": "Too few measurements could be compared to pass or fail our migration barriers in conducting compounds. The mean error of r²SCAN was 1.56 eV for 3 loosely measured activation energies of guests in films of TiN (205% of their size, with all of ours too high). Such measurements disagree widely, and a film may have open gaps between its grains.", "clean_boundary": {"method": "r²SCAN", "crystal": "C54", "disorientation_deg": 66.71, "energy_J_m2": 0.543, "excess_volume_A": -0.03, "work_of_separation_J_m2": 3.09, "roomiest_hole_radius_A": 1.89, "roomiest_hole_radius_in_the_bulk_A": 1.74, "repeat_in_coincidence_cells": 1, "found_by": "A search of 1,175 trials on interatomic potentials, ranked by the learned PET-MAD, varied the grains' slide, the boundary's number of atoms and its repeat, at the crystal's composition. r²SCAN relaxed the lowest candidates, and this is the lowest of those that ended soundly, or the simplest that ties with it."}, "structures": {"of": "Mo in place of Si, with one Si vacancy, at the boundary, relaxed in r²SCAN", "cell_A": [[6.2638, 7.4844, 0.0], [-3.5063, 7.4844, 0.0], [0.0, 0.0, 27.4326]], "boundary_at_z_A": 13.72, "symbols": "Ti Ti Ti Ti Ti Ti Ti Ti Si Si Si Si Si Si Si Si Si Si Si Si Si Si Si Si Ti Ti Ti Ti Ti Ti Ti Ti Ti Ti Ti Ti Ti Ti Ti Ti Ti Ti Ti Ti Ti Ti Ti Ti Ti Ti Ti Ti Ti Ti Ti Ti Ti Ti Ti Ti Ti Ti Ti Ti Si Si Si Si Si Si Si Si Si Si Si Si Si Si Si Si Si Si Si Si Si Si Si Si Si Si Si Si Si Si Si Si Si Si Si Si Si Si Si Si Si Si Si Si Si Si Si Si Si Si Si Si Si Si Si Si Si Si Si Si Si Si Si Si Si Si Si Si Si Si Si Si Si Si Si Si Si Si Mo", "lowest_form_A": [[1.4, 2.96, 0.41], [2.74, 5.87, 0.96], [4.99, 6.91, 25.63], [3.79, 4.06, 26.09], [2.78, 10.45, 0.41], [4.12, 13.36, 0.96], [6.37, 14.4, 25.63], [5.17, 11.55, 26.09], [5.22, 5.35, 0.4], [2.6, 0.58, 0.45], [0.2, 0.77, 0.92], [3.83, 3.39, 1.12], [1.33, 4.38, 25.55], [2.51, 1.89, 25.68], [2.54, 6.44, 25.9], [4.92, 1.69, 26.01], [6.6, 12.84, 0.4], [3.98, 8.06, 0.45], [1.58, 8.26, 0.92], [5.21, 10.88, 1.12], [2.71, 11.86, 25.55], [3.89, 9.37, 25.68], [3.92, 13.92, 25.9], [6.3, 9.17, 26.01], [5.14, 6.97, 2.62], [5.04, 2.38, 3.23], [2.6, 3.52, 4.99], [3.87, 6.38, 5.53], [0.07, 0.03, 7.26], [1.33, 2.89, 7.81], [3.78, 4.05, 9.54], [5.06, 6.9, 10.14], [1.26, 0.55, 11.88], [2.48, 3.46, 12.4], [4.85, 4.36, 14.12], [3.5, 1.67, 14.73], [1.08, 0.5, 16.31], [1.24, 5.14, 16.93], [3.66, 3.98, 18.69], [2.38, 1.1, 19.27], [6.21, 7.46, 20.98], [4.94, 4.59, 21.56], [2.5, 3.46, 23.25], [1.22, 0.6, 23.87], [6.51, 14.46, 2.62], [6.41, 9.86, 3.23], [3.98, 11.0, 4.99], [5.25, 13.87, 5.54], [1.44, 7.51, 7.24], [2.71, 10.38, 7.81], [5.16, 11.54, 9.54], [6.43, 14.39, 10.15], [2.65, 8.0, 11.79], [3.86, 10.86, 12.38], [6.26, 11.89, 14.1], [4.86, 9.05, 14.72], [2.47, 7.95, 16.4], [2.63, 12.6, 16.91], [5.04, 11.46, 18.68], [3.77, 8.59, 19.28], [7.58, 14.94, 20.98], [6.32, 12.08, 21.55], [3.88, 10.95, 23.24], [2.6, 8.09, 23.87], [2.58, 1.95, 2.67], [1.45, 4.5, 2.73], [3.89, 4.83, 3.22], [2.69, 7.37, 3.29], [1.43, 5.99, 4.96], [3.78, 1.04, 5.01], [1.33, 1.37, 5.5], [5.05, 3.91, 5.56], [3.78, 2.5, 7.21], [2.61, 5.03, 7.28], [5.05, 5.38, 7.8], [2.51, 0.43, 7.86], [2.61, 6.5, 9.51], [4.93, 1.56, 9.53], [2.49, 1.92, 10.09], [1.34, 4.42, 10.12], [4.94, 3.05, 11.8], [3.83, 5.59, 11.91], [3.71, 1.04, 12.26], [1.24, 5.81, 12.23], [1.02, 2.05, 14.08], [5.5, 6.66, 14.72], [2.4, 3.96, 14.91], [3.72, 5.58, 16.42], [4.81, 2.96, 16.5], [2.35, 2.63, 16.98], [3.53, 0.15, 17.09], [4.84, 1.51, 18.72], [2.49, 6.45, 18.74], [4.93, 6.11, 19.25], [1.22, 3.6, 19.29], [2.5, 4.98, 20.94], [3.66, 2.44, 21.03], [1.22, 2.11, 21.52], [3.77, 7.06, 21.59], [3.66, 0.98, 23.25], [1.35, 5.94, 23.28], [3.8, 5.59, 23.78], [4.94, 3.07, 23.84], [3.96, 9.43, 2.67], [2.83, 11.99, 2.73], [5.27, 12.32, 3.23], [4.07, 14.85, 3.29], [2.81, 13.48, 4.96], [5.16, 8.52, 5.01], [2.71, 8.86, 5.5], [6.43, 11.39, 5.56], [5.16, 9.99, 7.21], [3.99, 12.52, 7.3], [6.43, 12.87, 7.8], [3.88, 7.91, 7.85], [3.99, 14.0, 9.52], [6.32, 9.04, 9.56], [3.88, 9.39, 10.04], [2.72, 11.92, 10.15], [6.32, 10.54, 11.8], [5.11, 13.04, 11.93], [5.1, 8.49, 12.22], [2.75, 13.28, 12.42], [2.42, 9.37, 14.05], [6.56, 14.23, 14.82], [3.81, 11.49, 14.82], [5.05, 12.98, 16.32], [6.18, 10.46, 16.44], [3.74, 10.11, 16.94], [4.94, 7.64, 17.08], [6.22, 9.0, 18.7], [3.85, 13.94, 18.73], [6.31, 13.6, 19.23], [2.6, 11.08, 19.28], [3.88, 12.47, 20.93], [5.04, 9.94, 21.02], [2.6, 9.59, 21.52], [5.14, 14.55, 21.59], [5.04, 8.46, 23.25], [2.73, 13.43, 23.28], [5.18, 13.07, 23.78], [6.32, 10.56, 23.84], [2.72, 6.33, 14.15]], "top_of_the_easiest_route_A": [[1.4, 2.96, 0.41], [2.74, 5.87, 0.96], [4.99, 6.91, 25.63], [3.79, 4.06, 26.09], [2.78, 10.45, 0.41], [4.12, 13.36, 0.96], [6.37, 14.4, 25.63], [5.17, 11.55, 26.09], [5.22, 5.35, 0.4], [2.6, 0.58, 0.45], [0.2, 0.77, 0.92], [3.83, 3.39, 1.12], [1.33, 4.38, 25.55], [2.51, 1.89, 25.68], [2.54, 6.44, 25.9], [4.92, 1.69, 26.01], [6.6, 12.84, 0.4], [3.98, 8.06, 0.45], [1.58, 8.26, 0.92], [5.21, 10.88, 1.12], [2.71, 11.86, 25.55], [3.89, 9.37, 25.68], [3.92, 13.92, 25.9], [6.3, 9.17, 26.01], [5.13, 6.96, 2.62], [5.03, 2.36, 3.23], [2.6, 3.49, 4.98], [3.86, 6.35, 5.53], [0.05, -0.01, 7.26], [1.31, 2.86, 7.83], [3.77, 3.97, 9.51], [5.04, 6.82, 10.1], [1.25, 0.4, 11.82], [2.44, 3.38, 12.35], [4.82, 4.55, 14.12], [3.48, 1.68, 14.72], [1.19, 0.55, 16.5], [1.24, 5.16, 16.96], [3.67, 4.01, 18.72], [2.41, 1.15, 19.25], [6.21, 7.49, 21.0], [4.95, 4.62, 21.55], [2.5, 3.48, 23.25], [1.22, 0.61, 23.87], [6.51, 14.44, 2.62], [6.41, 9.84, 3.23], [3.98, 10.97, 4.98], [5.24, 13.84, 5.53], [1.44, 7.48, 7.25], [2.7, 10.34, 7.83], [5.14, 11.46, 9.51], [6.41, 14.33, 10.14], [2.56, 7.97, 11.84], [3.85, 10.79, 12.42], [6.25, 12.04, 14.18], [4.77, 9.26, 14.72], [2.51, 8.07, 16.35], [2.61, 12.67, 16.98], [5.06, 11.5, 18.73], [3.78, 8.63, 19.25], [7.59, 14.98, 20.99], [6.33, 12.1, 21.56], [3.88, 10.96, 23.25], [2.6, 8.1, 23.87], [2.58, 1.93, 2.66], [1.45, 4.49, 2.72], [3.88, 4.82, 3.23], [2.69, 7.35, 3.29], [1.42, 5.96, 4.96], [3.78, 1.01, 5.0], [1.33, 1.34, 5.5], [5.04, 3.87, 5.56], [3.76, 2.46, 7.21], [2.6, 5.0, 7.28], [5.04, 5.34, 7.78], [2.49, 0.38, 7.86], [2.59, 6.43, 9.51], [4.93, 1.49, 9.55], [2.46, 1.84, 10.06], [1.34, 4.36, 10.12], [4.91, 3.03, 11.86], [3.73, 5.52, 11.9], [3.63, 0.99, 12.23], [1.31, 5.7, 12.26], [0.17, 2.46, 12.82], [3.64, 6.92, 14.12], [2.41, 4.11, 14.84], [3.68, 5.57, 16.34], [4.83, 3.07, 16.43], [2.4, 2.72, 16.93], [3.62, 0.16, 17.02], [4.86, 1.55, 18.68], [2.5, 6.5, 18.73], [4.94, 6.17, 19.21], [1.23, 3.62, 19.3], [2.5, 5.02, 20.94], [3.67, 2.48, 21.02], [1.23, 2.13, 21.52], [3.77, 7.1, 21.58], [3.66, 1.0, 23.25], [1.35, 5.96, 23.28], [3.8, 5.6, 23.77], [4.94, 3.09, 23.84], [3.96, 9.42, 2.66], [2.83, 11.97, 2.73], [5.26, 12.3, 3.23], [4.06, 14.84, 3.29], [2.8, 13.45, 4.96], [5.15, 8.49, 5.0], [2.71, 8.83, 5.5], [6.42, 11.36, 5.56], [5.14, 9.94, 7.21], [3.97, 12.48, 7.27], [6.41, 12.83, 7.8], [3.87, 7.86, 7.87], [3.98, 13.91, 9.49], [6.31, 8.98, 9.59], [3.88, 9.33, 10.11], [2.7, 11.82, 10.13], [5.16, 12.92, 11.89], [5.02, 8.19, 12.32], [2.71, 13.21, 12.29], [2.35, 9.61, 14.13], [5.06, 14.4, 14.09], [7.45, 14.28, 14.58], [3.76, 12.11, 14.69], [5.08, 13.04, 16.48], [6.21, 10.5, 16.44], [3.75, 10.21, 16.99], [4.99, 7.61, 16.93], [6.22, 9.04, 18.66], [3.88, 13.97, 18.77], [6.33, 13.64, 19.23], [2.61, 11.12, 19.29], [3.88, 12.5, 20.96], [5.04, 9.96, 21.02], [2.61, 9.62, 21.52], [5.15, 14.58, 21.58], [5.04, 8.48, 23.25], [2.73, 13.44, 23.29], [5.18, 13.09, 23.77], [6.32, 10.57, 23.84], [6.17, 7.15, 14.46]]}, "run_times": ["search for forms and paths on the learned potential PET-MAD (143 atoms): 3,063 s on 16 vCPUs (AMD EPYC).", "r²SCAN relaxations of forms, paths and saddles in the DFT code, 22 runs (143 atoms): 13 to 103 s each on one H100.", "force constants on the learned potential PET-MAD, from which DFT's optimiser starts, 20 runs (143 atoms): 41 to 191 s each on 8 vCPUs (AMD EPYC, Intel Xeon).", "search for forms and paths on the learned potential PET-MAD, 11 runs (95 to 143 atoms): 3 to 793 s each on 8 vCPUs (AMD EPYC, Intel Xeon).", "r²SCAN relaxations of forms, paths and saddles in the DFT code, 8 runs (95 to 143 atoms): 313 to 2,453 s each on 8 vCPUs (AMD EPYC 9755).", "r²SCAN single point, with a search for lower electronic states, in the DFT code, 14 runs (143 to 144 atoms): 34 to 45 s each on one H100.", "PBEsol stresses of the perfect crystal, for its lattice, in the DFT code (6 atoms): 76 s on 16 vCPUs (AMD EPYC).", "PBEsol single point, with a search for lower electronic states, in the DFT code, 4 runs (143 atoms): 18 to 29 s each on one H100.", "RPBE stresses of the perfect crystal, for its lattice, in the DFT code (6 atoms): 59 s on 16 vCPUs (AMD EPYC).", "RPBE single point, with a search for lower electronic states, in the DFT code, 4 runs (143 atoms): 19 to 25 s each on one H100.", "PBEsol single point, with a search for lower electronic states, in the DFT code (144 atoms): 19 s on one H200.", "RPBE single point, with a search for lower electronic states, in the DFT code (144 atoms): 22 s on one H200.", "r²SCAN single point, with a search for lower electronic states, in the DFT code, 6 runs (95 to 96 atoms): 445 to 690 s each on 8 vCPUs (AMD EPYC, AMD EPYC 9755).", "PBEsol single point, with a search for lower electronic states, in the DFT code, 3 runs (95 to 96 atoms): 115 to 243 s each on 8 vCPUs (AMD EPYC, AMD EPYC 9755).", "RPBE single point, with a search for lower electronic states, in the DFT code, 3 runs (95 to 96 atoms): 99 to 181 s each on 8 vCPUs (AMD EPYC, AMD EPYC 9755)."]}